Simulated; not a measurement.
{"formula": "C8H9NS", "space_group": "P2_1/c", "property": "electric field gradients and quadrupole couplings", "method": {"name": "r²SCAN+rVV10", "program": "dft", "known_error": "In our tests on 74 crystals, 83 quadrupole couplings of various elements lay typically 10% from the measured ones, and within 25% four times in five, though small ones can be far off."}, "notes": ["The gradients are for atoms at rest. Vzz is the tensor's principal value of largest size. A coupling is the size of eQVzz/h, for the isotope's tabulated quadrupole moment Q (Stone, IAEA, INDC(NDS)-0833, 2021). A site's number counts its element's sites in the structure's order.", "Our tests had no ²H, and no ¹⁴N in a molecule. Where water or a CH₃, NH₃ or NH₄ group turns, a measured coupling is an average, and can be far smaller.", "The remaining notes are on the crystal's structure and ground state.", "In a crystal of molecules, the gap in r²SCAN+rVV10 was typically 35 to 45% narrower than by G₀W₀ in our tests."], "caution": "Some of these results are doubtful; see the notes after them.", "values": {"sites": {"C1": {"Vzz_1e21_V_per_m2": 2.7, "asymmetry": 0.19}, "C2": {"Vzz_1e21_V_per_m2": 2.83, "asymmetry": 0.22}, "C3": {"Vzz_1e21_V_per_m2": 1.98, "asymmetry": 0.76}, "C4": {"Vzz_1e21_V_per_m2": 3.12, "asymmetry": 0.1}, "C5": {"Vzz_1e21_V_per_m2": 2.93, "asymmetry": 0.21}, "C6": {"Vzz_1e21_V_per_m2": 3.13, "asymmetry": 0.04}, "C7": {"Vzz_1e21_V_per_m2": 3.91, "asymmetry": 0.38}, "C8": {"Vzz_1e21_V_per_m2": 0.93, "asymmetry": 0.42}, "H1": {"Vzz_1e21_V_per_m2": 2.89, "asymmetry": 0.07, "isotope": "2H", "quadrupole_coupling_size_MHz": 0.2, "highest_NQR_line_MHz": 0.153}, "H2": {"Vzz_1e21_V_per_m2": 2.83, "asymmetry": 0.06, "isotope": "2H", "quadrupole_coupling_size_MHz": 0.196, "highest_NQR_line_MHz": 0.15}, "H3": {"Vzz_1e21_V_per_m2": 3.54, "asymmetry": 0.15, "isotope": "2H", "quadrupole_coupling_size_MHz": 0.244, "highest_NQR_line_MHz": 0.193}, "H4": {"Vzz_1e21_V_per_m2": 2.86, "asymmetry": 0.05, "isotope": "2H", "quadrupole_coupling_size_MHz": 0.197, "highest_NQR_line_MHz": 0.15}, "H5": {"Vzz_1e21_V_per_m2": 3.15, "asymmetry": 0.14, "isotope": "2H", "quadrupole_coupling_size_MHz": 0.217, "highest_NQR_line_MHz": 0.171}, "H6": {"Vzz_1e21_V_per_m2": 2.85, "asymmetry": 0.04, "isotope": "2H", "quadrupole_coupling_size_MHz": 0.197, "highest_NQR_line_MHz": 0.15}, "H7": {"Vzz_1e21_V_per_m2": 2.71, "asymmetry": 0.03, "isotope": "2H", "quadrupole_coupling_size_MHz": 0.187, "highest_NQR_line_MHz": 0.142}, "H8": {"Vzz_1e21_V_per_m2": 2.8, "asymmetry": 0.04, "isotope": "2H", "quadrupole_coupling_size_MHz": 0.193, "highest_NQR_line_MHz": 0.147}, "H9": {"Vzz_1e21_V_per_m2": 2.79, "asymmetry": 0.04, "isotope": "2H", "quadrupole_coupling_size_MHz": 0.193, "highest_NQR_line_MHz": 0.147}, "N": {"Vzz_1e21_V_per_m2": -5.28, "asymmetry": 0.31, "Vzz_axis": "at 89° to the line to its nearest atom, an H", "isotope": "14N", "quadrupole_coupling_size_MHz": 2.61, "highest_NQR_line_MHz": 2.16}, "S": {"Vzz_1e21_V_per_m2": 18.1, "asymmetry": 0.97, "isotope": "33S", "quadrupole_coupling_size_MHz": 30.4, "highest_NQR_line_MHz": 17.4}}}, "structure": {"cell": {"a": 7.054, "b": 10.783, "c": 9.635, "beta": 95.25}, "sites": [["C", "4e", 0.036, 0.0314, 0.186], ["C", "4e", 0.0747, 0.6937, 0.1145], ["C", "4e", 0.1104, 0.1458, 0.3972], ["C", "4e", 0.1455, 0.5828, 0.3285], ["C", "4e", 0.1675, 0.061, 0.2985], ["C", "4e", 0.202, 0.6636, 0.2278], ["C", "4e", 0.2452, 0.1944, 0.5122], ["C", "4e", 0.3578, -0.0018, 0.3141], ["H", "4e", 0.0774, 0.5346, 0.6095], ["H", "4e", 0.1168, 0.7563, 0.0346], ["H", "4e", 0.1151, 0.0931, 0.6536], ["H", "4e", 0.2455, 0.5569, 0.4159], ["H", "4e", 0.2978, 0.1867, 0.7258], ["H", "4e", 0.3444, 0.7022, 0.2374], ["H", "4e", 0.3482, 0.5906, 0.8687], ["H", "4e", 0.4078, 0.5211, 0.7124], ["H", "4e", 0.4651, 0.054, 0.3738], ["N", "4e", 0.2175, 0.1563, 0.6388], ["S", "4e", 0.4125, 0.203, 0.9775]], "relaxed_in": "r²SCAN+rVV10", "starting_structure": "a measured one from the Crystallography Open Database"}, "ground_state": {"method": "r²SCAN+rVV10", "program": "dft", "energy_above_hull_meV_per_atom": 137, "magnetic_order": "none"}, "notes_on_the_results": {"notes": ["By Löwdin's projections, N's p orbital along the axis of Vzz holds 1.55 electrons, and the two across it 1.29 each on average. These counts move charge from anions to cations, so they compare only between sites with like neighbours, and to about 0.03 electron. In our tests such counts followed large changes of a gradient, but not always those of about 10%.", "Where the asymmetry is near 1, Vzz's sign and axis say little."]}, "run_times": {"this_property": ["r²SCAN+rVV10 single point with electric field gradients (76 atoms, 60 k-points): 22 s on 16 vCPUs (AMD EPYC).", "r²SCAN+rVV10 single point (76 atoms, 60 k-points): 34 s on 16 vCPUs (AMD EPYC).", "Together these used 15 vCPU-minutes."]}}